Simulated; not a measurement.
{"formula": "La2Ag2Al3", "space_group": "C2/m", "property": "optical response and colour of a metal", "method": {"name": "r²SCAN", "program": "dft", "known_error": "In our tests on 21 metals, its reflectance near 633 nm missed the measured one by 4 percentage points in the median, but by 19 to 28 in copper, TiN and AuAl₂, and in an earlier test by 38 in VN."}, "notes": ["The spectrum is that of independent particles, without local fields or spin–orbit coupling. The free electrons' damping isn't calculated, but taken as 0.1 eV. The transitions between bands are smeared by 0.1 eV, and their lifetimes, which would smooth peaks and dips, are left out.", "A reflectance is a flat surface's at normal incidence, and the colour is that of its mirror reflection in daylight. They and ε are means over polarisations. The film is free-standing and has that mean ε, and the sunlight is AM1.5G. The sphere is far smaller than the wavelength, and a value for a range is a mean over photon energy.", "r²SCAN puts the filled d bands of Ag too high, so any transitions from them begin too low, in a true metal by some tenths of an eV. r²SCAN misplaces the f levels of La, so the transitions from or to them are unreliable.", "The lowest plasmon is taken as the first energy at which ε₁ rises through zero with an ε₂ under 2, or under 5 if that zero is sharp. The strongest peak of energy loss can lie far higher. Over 8 eV ε₁ often grazes zero, so the plasmon can be many eV wide, and another zero could have counted. Its energy hasn't been tested against measurement."], "values": {"unscreened_plasma_energy_of_free_electrons_eV": 3.39, "least_unscreened_plasma_energy_over_polarisations_eV": 3.04, "polarisation_of_plasmon_and_onset": "in the direction in which the crystal conducts best", "lowest_plasmon_eV": 12.39, "interband_onset_eV": null, "reflectance_percent": {"450 nm": 57, "550 nm": 58, "633 nm": 57, "650 nm": 57}, "permittivity_at_633_nm": {"ε1": -3.5, "ε2": 20}, "interband_ε2": {"0.5 eV": 67, "0.75 eV": 46, "1 eV": 39, "1.25 eV": 33, "1.5 eV": 26, "2 eV": 19, "3 eV": 10, "5 eV": 6.9}, "plasmonic_quality_−ε1/ε2_at_633_nm": 0.18, "colour_CIELAB": {"L*": 81, "a*": -1, "b*": 1, "C*": 1}, "sunlight_absorbed_by_an_opaque_piece_percent": 39, "daylight_through_a_10_nm_film_percent": 23, "width_of_hyperbolic_range_eV": 0.0, "absorption_of_a_small_sphere_in_water_um2_per_um3": {"400 to 700 nm": 18, "700 to 1350 nm": 5.0}, "mean_interband_ε2_from_800_to_2500_nm": 40}, "structure": {"cell": {"a": 10.99, "b": 4.611, "c": 6.865, "beta": 114.16}, "sites": [["La", "4i", 0.3448, 0, 0.2179], ["Ag", "4i", 0.3545, 0, 0.7372], ["Al", "2a", 0, 0, 0], ["Al", "4i", 0.0941, 0, 0.4241]], "relaxed_in": "r²SCAN", "starting_structure": "a calculated one from the Alexandria database"}, "ground_state": {"method": "r²SCAN", "program": "dft", "energy_above_hull_meV_per_atom": 61, "magnetic_order": "none"}, "notes_on_the_results": {"notes": ["The free electrons' plasma energy is 3.39 eV (3.8 at 17° from a, 3.3 at 41° from c and 3.0 along b). The plasmon is given for light polarised in the direction in which the crystal conducts best. That polarisation's ε₁ first rises through zero at 1.95 eV, but with an ε₂ of 16 that is too damped to count as a plasmon. The lowest zero that is sharp, or has little loss, is the plasmon at 12.39 eV.", "For light polarised in the direction in which the crystal conducts best, the ε₂ of the transitions between bands is already over 1 at 0.3 eV, the lowest energy that is looked at, so no onset is given. A clear window, in which it stays under 1 just above the plasmon, is looked for only where the plasmon lies under 5 eV.", "At 633 nm, by axis, ε is −10 + 22i at 47° from c, −0.36 + 22i along b and 0.21 + 16i at 23° from a. Depending on the polarisation, the reflectance runs from 49 to 66%, a contrast of 16 points by the unrounded values.", "The absorption of a small sphere of it in water has no strong, clear peak between 0.5 and 5 eV, but rises to 77 μm² per μm³ by 5 eV. The sphere's plasmon needs ε₁ near −3.5 and a small ε₂.", "From 0.94 eV to 1.87 eV, ε₁ is negative for one polarisation and positive for another, and that is the widest of several such stretches. But to count as hyperbolic it has to be larger in size than ε₂ in both, and no such range is 0.05 eV wide. Within that stretch it comes nearest at 1.37 eV, where ε is −16 + 34i at 56° from a and 2.8 + 28i along b."]}, "run_times": {"this_property": ["r²SCAN single point with independent-particle optics (7 atoms, 420 k-points, 105 bands, k·p interpolation between the k-points): 1.9 min on 4 vCPUs (Intel Xeon)."]}}